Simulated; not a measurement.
{"formula": "C14H14Br4O5", "space_group": "P-1", "property": "orbital make-up of the electronic states", "method": {"name": "r²SCAN+rVV10, with Löwdin's projections of the states", "program": "our DFT code", "known_error": "In our tests on 61 crystals, our DFT code and VASP agreed within 0.05 eV on a centre and 1 point on a share nine times in ten, but another choice of orbitals often changes a share by 10 to 60% of itself, and typically moves a centre by 0.1 eV, or by 0.3 for an early metal's d and 0.7 for a metal's p."}, "notes": ["Our DFT code projects the states on free atoms' orbitals, made orthogonal by Löwdin's method, and our own script averages over energy, so counts and shares are approximate.", "A shell's centre is the mean energy of the middle 80% of its filled states, over all its element's atoms, and its marks are the means around their 10% and 90% points. Its count includes its share of the bonds, so a formally empty shell has one too.", "What a shell has below the lowest energy that is counted, as in the 2s bands of N, O and F, is left out, so its count can be short.", "Energies are from the valence-band top, and states are counted down to −12 eV. A shell may have gaps between its marks, so its centre is a mean and needn't be a level. Weight in a distant band can pull a mark far out, and the centre too.", "The shares of the highest filled and the lowest empty state are means over any states that are degenerate with them. Those within 0.3 eV can differ, since a flatter band nearby can outweigh that state.", "The rest of the states lies in shells that aren't named, such as most elements' outer s, or in no orbital, as between the atoms.", "These states are calculated without spin–orbit coupling, which would split Br 4p.", "The remaining notes are on the crystal's structure and ground state.", "In a crystal of molecules, the gap in r²SCAN+rVV10 was typically 35 to 45% narrower than by G₀W₀ in our tests."], "structure": {"cell": {"a": 6.738, "b": 8.335, "c": 15.445, "alpha": 99.71, "beta": 92.9, "gamma": 100.96}, "sites": [["C", "2i", 0.0144, 0.4366, 0.1768], ["C", "2i", 0.0136, 0.348, 0.2451], ["C", "2i", 0.0441, 0.6479, 0.9174], ["C", "2i", 0.0634, 0.4321, 0.3312], ["C", "2i", 0.0666, 0.6111, 0.1951], ["C", "2i", 0.1113, 0.6911, 0.2827], ["C", "2i", 0.1121, 0.6036, 0.3517], ["C", "2i", 0.3759, 0.1926, 0.7538], ["C", "2i", 0.3755, 0.2561, 0.6763], ["C", "2i", 0.412, 0.4264, 0.676], ["C", "2i", 0.4162, 0.3052, 0.8324], ["C", "2i", 0.4499, 0.5371, 0.7568], ["C", "2i", 0.4538, 0.4755, 0.8348], ["C", "2i", 0.4845, 0.7207, 0.756], ["H", "2i", 0.0272, 0.7865, 0.7688], ["H", "2i", 0.1047, 0.8097, 0.1407], ["H", "2i", 0.0573, 0.0617, 0.0923], ["H", "2i", 0.0883, 0.3609, 0.0442], ["H", "2i", 0.1508, 0.586, 0.9481], ["H", "2i", 0.1505, 0.6684, 0.419], ["H", "2i", 0.1682, 0.9394, 0.0346], ["H", "2i", 0.2555, 0.83, 0.8942], ["H", "2i", 0.3483, 0.06, 0.7523], ["H", "2i", 0.3707, 0.405, 0.5507], ["H", "2i", 0.3649, 0.2379, 0.2657], ["H", "2i", 0.3747, 0.7432, 0.707], ["H", "2i", 0.4, 0.1157, 0.1362], ["H", "2i", 0.4837, 0.5614, 0.897], ["O", "2i", 0.067, 0.6879, 0.1256], ["O", "2i", 0.1297, 0.8207, 0.9251], ["O", "2i", 0.1683, 1.0011, 0.0947], ["O", "2i", 0.4149, 0.4925, 0.602], ["O", "2i", 0.4665, 0.816, 0.8395], ["Br", "2i", 0.0651, 0.3057, 0.4224], ["Br", "2i", 0.1661, 0.9262, 0.3101], ["Br", "2i", 0.3294, 0.1083, 0.5663], ["Br", "2i", 0.4166, 0.2236, 0.9405]], "relaxed_in": "r²SCAN+rVV10", "starting_structure": "a measured one from the Crystallography Open Database"}, "values": {"filled_shells": {"C 2p": {"electrons_per_atom": 2.6, "centre_eV": -5.2, "lower_mark_eV": -9.3, "upper_mark_eV": -1.0}, "H 1s": {"electrons_per_atom": 0.5, "centre_eV": -6.36, "lower_mark_eV": -9.6, "upper_mark_eV": -2.9}, "O 2p": {"electrons_per_atom": 4.7, "centre_eV": -4.9, "lower_mark_eV": -9.1, "upper_mark_eV": -1.9}, "Br 4p": {"electrons_per_atom": 5.0, "centre_eV": -2.78, "lower_mark_eV": -5.8, "upper_mark_eV": -1.2}}, "shares_within_0.3_eV_of_the_valence_band_top_percent": {"C 2p": 59, "Br 4p": 21, "O 2p": 17, "H 1s": 1, "the rest": 1}, "shares_within_0.3_eV_of_the_conduction_band_bottom_percent": {"C 2p": 66, "Br 4p": 12, "H 1s": 5, "O 2p": 1, "the rest": 16}, "shares_of_the_highest_filled_state_percent": {"C 2p": 61, "Br 4p": 27, "O 2p": 11, "H 1s": 1, "the rest": 1}, "shares_of_the_lowest_empty_state_percent": {"C 2p": 60, "Br 4p": 14, "H 1s": 6, "O 2p": 1, "the rest": 19}}, "ground_state": {"method": "r²SCAN+rVV10", "program": "our DFT code", "energy_above_hull_meV_per_atom": 236, "magnetic_order": "none"}, "notes_on_the_results": {"notes": ["The remaining notes are on the crystal's structure and ground state.", "Its volume ends 7% smaller than in the measured structure from which it began. The calculation leaves out thermal and zero-point expansion."]}, "run_times": {"this_property": ["Our DFT code, r²SCAN+rVV10 single point with density of states (74 atoms, 36 k-points, 252-point k-mesh for the density of states): 3.0 min on 16 vCPUs (AMD EPYC)."]}}